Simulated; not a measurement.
{"formula": "Rh3Ir2Pd", "space_group": "P4/mmm", "property": "electric field gradients and quadrupole couplings", "method": {"name": "r²SCAN", "program": "our DFT code", "known_error": "These runs use's own PAW data, which differ from the ground state's."}, "notes": ["The gradients are for atoms at rest. Vzz is the tensor's principal value of largest size. A coupling is the size of eQVzz/h, for the isotope's tabulated quadrupole moment Q (Stone, IAEA, INDC(NDS)-0833, 2021). A site's number counts its element's sites in the structure's order.", "Spin–orbit coupling is left out, which can move the gradients at and beside Ir. In our tests it moved some heavy elements' by next to nothing, and Bi's in Bi₂Se₃ by over half."], "caution": "Some of these results are doubtful; see the notes after them.", "values": {"sites": {"Rh1": {"Vzz_1e21_V_per_m2": -0.89, "asymmetry": 0.0}, "Rh2": {"Vzz_1e21_V_per_m2": -0.54, "asymmetry": 0.0}, "Ir": {"Vzz_1e21_V_per_m2": 0.06, "asymmetry": 0.0, "Vzz_axis": "along c", "isotope": "191Ir", "quadrupole_coupling_size_MHz": 1.12, "highest_NQR_line_MHz": 0.558}, "Pd": {"Vzz_1e21_V_per_m2": 1.6, "asymmetry": 0.0, "isotope": "105Pd", "quadrupole_coupling_size_MHz": 25.6, "highest_NQR_line_MHz": 7.68}}}, "structure": {"cell": {"a": 2.707, "c": 11.53}, "sites": [["Rh", "1a", 0, 0, 0], ["Rh", "2g", 0, 0, 0.3265], ["Ir", "2h", 0.5, 0.5, 0.1671], ["Pd", "1d", 0.5, 0.5, 0.5]], "relaxed_in": "r²SCAN", "starting_structure": "a calculated one from the Alexandria database"}, "ground_state": {"method": "r²SCAN", "program": "our DFT code", "energy_above_hull_meV_per_atom": 31, "magnetic_order": "none"}, "notes_on_the_results": {"notes": ["By Löwdin's projections in our DFT code, Ir's d orbitals hold 7.81 electrons, and dxy + dx²−y² − (dxz + dyz)/2 − dz² is −0.02, with z along the axis of Vzz. These counts move charge from anions to cations, so they compare only between sites with like neighbours, and to about 0.03 electron. A positive imbalance makes Vzz more positive, but uneven p orbitals, which aren't counted, often outweigh it.", "The gradient at Pd is what is left of large parts that cancel. In our repeats of gradients over 0.3 × 10²¹ V/m² that passed our other checks, our DFT code's and VASP's sizes differed by over a quarter at 3 of 36 sites of Pd.", "The gradient at Ir is less sure than the known error says.", "At Rh1, Rh2 and Pd, a coarser mesh of k-points may change the gradient by up to a quarter, or by 0.04 × 10²¹ V/m² where it is small."]}, "run_times": {"this_property": ["Our DFT code, r²SCAN single point with electric field gradients (6 atoms, 4,410 k-points): 42 s on 4 vCPUs (Intel Xeon).", "Our DFT code, r²SCAN single point with electric field gradients on a coarser k-mesh as a check (6 atoms, 2,312 k-points): 60 s on 4 vCPUs (Intel Xeon).", "Our DFT code, r²SCAN single point (6 atoms, 972 k-points): 18 s on 4 vCPUs (AMD EPYC).", "Together these used 8.0 vCPU-minutes."]}}